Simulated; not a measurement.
{"formula": "Ca3Pd2Ag4", "space_group": "C2/m", "property": "relaxed structure and formation energy", "method": {"name": "r²SCAN", "program": "dft", "known_error": "On alloys and other crystals with few anions or none in our tests, it missed measured formation enthalpies by 0.05 eV per atom and volumes by 1.5% on average. Its competing phases and elements may have used any of our builds. Put on one zero, their energies agreed within 0.13 meV per atom in nine of ten, but about one magnetic run in fifty ended in another state."}, "notes": ["A learned potential took the relaxation's first steps, and DFT finished it. No distortion of lower symmetry was looked for, except any that an order of spins or orbitals brings, so the crystal may be unstable against one.", "The hull is built from a list of measured and predicted phases of these elements, in the same method. Most of those were relaxed by a learned potential and then loosely by DFT, which in a few left the potential's cell as it was.", "In our tests the cohesive energies of 22 transition metals missed by 0.4 eV per atom on average, and a compound carries its elements' errors in proportion.", "The states at the Fermi level are averaged over about 0.1 eV.", "A label such as Ca1 counts that element's sites, in the structure's order.", "The formation energy is relative to fcc Ca, fcc Pd (ferromagnetic in r²SCAN, unlike the real metal; the moments lower that metal by about 10 meV per Pd atom) and fcc Ag.", "Our list of phases has no other structure of this formula, so none was compared."], "structure": {"cell": {"a": 10.224, "b": 4.74, "c": 8.601, "beta": 107.35}, "sites": [["Ca", "2a", 0, 0, 0], ["Ca", "4i", 0.3922, 0, 0.6281], ["Pd", "4i", 0.2673, 0, 0.2522], ["Ag", "4i", 0.0993, 0, 0.6417], ["Ag", "4i", 0.2974, 0, 0.9423]], "relaxed_in": "r²SCAN", "before_relaxation": {"source": "a calculated one from the Alexandria database", "space_group": "C2/m", "cell": {"a": 10.102, "b": 4.889, "c": 8.559, "beta": 107.69}, "sites": [["Ca", "2a", 0, 0, 0], ["Ca", "4i", 0.3939, 0, 0.6302], ["Pd", "4i", 0.2652, 0, 0.2584], ["Ag", "4i", 0.0976, 0, 0.6487], ["Ag", "4i", 0.307, 0, 0.9511]]}}, "values": {"formation_energy_eV_per_atom": -0.363, "energy_above_hull_meV_per_atom": 79, "cohesive_energy_eV_per_atom": 3.24, "band_gap_eV": 0.0, "states_at_fermi_level_per_eV_per_atom": 0.34, "unenhanced_sommerfeld_coefficient_mJ_per_K2_per_mol_of_atoms": 0.8, "density_g_per_cm3": 6.38, "volume_Å3_per_atom": 22.1, "magnetic_order": "none", "dimensions_of_bonding": 3, "is_polar": false, "nearest_neighbours_Å": {"Ag–Ag": 2.67, "Pd–Ag": 2.75, "Ca–Pd": 2.94, "Ca–Ag": 3.03}, "neighbours": {"Ca1": "2 Pd at 2.94 Å, 8 Ag (4 at 3.09, 2 at 3.22 and 2 at 3.52 Å) and 4 Ca at 3.87 Å", "Ca2": "6 Ag at 3.03 to 3.34 Å, 4 Pd (1 at 3.10, 2 at 3.22 and 1 at 3.32 Å) and 5 Ca (1 at 3.55, 2 at 3.87 and 2 at 3.89 Å)", "Pd": "5 Ag (2 at 2.75, 1 at 2.77 and 2 at 2.86 Å) and 5 Ca at 2.94 to 3.32 Å", "Ag1": "2 Ag at 2.67 and 2.77 Å, 2 Pd at 2.75 Å and 6 Ca at 3.03 to 3.52 Å", "Ag2": "3 Ag (1 at 2.77 and 2 at 2.85 Å), 3 Pd (1 at 2.77 and 2 at 2.86 Å) and 4 Ca (2 at 3.09, 1 at 3.13 and 1 at 3.22 Å)"}, "lowest_mixture_of_other_formulas": [{"formula": "Ca2Pd2Ag", "space_group": "Immm", "share_of_atoms": 0.556, "formation_energy_eV_per_atom": -0.609, "structure_is_from": "the Materials Project"}, {"formula": "Ca2Ag7", "space_group": "Cmcm", "share_of_atoms": 0.333, "formation_energy_eV_per_atom": -0.218, "structure_is_from": "the Materials Project"}, {"formula": "CaAg2", "space_group": "Imma", "share_of_atoms": 0.111, "formation_energy_eV_per_atom": -0.28, "structure_is_from": "the Materials Project"}], "energy_above_that_mixture_meV_per_atom": 79}, "notes_on_the_results": {"notes": ["No lower state came from starting with parallel spins."]}, "run_times": {"relaxation_and_ground_state": ["The learned potential PET-MAD, first guess at the structure, which DFT may not use (9 atoms): 14 s on 4 vCPUs (AMD EPYC).", "r²SCAN single point, 2 runs (9 atoms): 14 s (192 k-points, light settings) and 27 s (50 k-points, spin-polarised) on 4 vCPUs (Intel Xeon).", "r²SCAN single point, 3 runs (9 atoms): from 8 s (192 k-points, spin-polarised, light settings) to 13 s (480 k-points) on 16 vCPUs (Intel Xeon), summing to 31 s.", "r²SCAN relaxation, 2 runs (9 atoms): 19 s (200 k-points, 5 steps) and 19 s (480 k-points, 4 steps) on 16 vCPUs (Intel Xeon).", "r²SCAN single point with band energies (9 atoms, 240 k-points, bands at 314 k-points): 21 s on 16 vCPUs (Intel Xeon).", "Together these used 28 vCPU-minutes."]}}